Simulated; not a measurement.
{"series": "The ions of WCp2Hₙ, in the gas", "what_changes": "the number of H ligands, n", "about": "These values are gathered from the members' own records, and the series may have further members that aren't given here. A pair of members is compared in the methods that have both. The methods disagree on it if two put it in opposite orders, each by more than any stated margin, and it's otherwise too close to tell if one is within that margin. Signs are counted likewise. A percentage is null where the mean size is within the margin. Agreement between methods doesn't show that they're right.", "quantities": [{"quantity": "the vertical ionisation energy, in eV", "methods_and_checks": ["Single points in PySCF, in a triple-zeta basis with diffuse functions (quadruple zeta for CCSD(T)), on ωB97X-D3(BJ) structures, with a shared spin–orbit shift and, unless the value is vertical, zero-point energy. A member may never have been made. The check that follows covers only the members that are marked as within it. On 24 measured vertical ionisation energies of transition metals' compounds (d⁰ and d¹⁰ halides and oxides, metallocenes and two carbonyls), ωB97M-V is off by a mean of 0.22 eV (2.3%), which passes the limit of 5% that was set beforehand, as do its trends."], "members": [{"member": "WCp2", "ωB97M-V": 5.81, "PBE0-D3(BJ)": 5.82, "r²SCAN-D4": 5.88, "B2GP-PLYP-D3(BJ)": 5.94}, {"member": "WCp2H", "ωB97M-V": 5.99, "PBE0-D3(BJ)": 6.01, "r²SCAN-D4": 6.06, "B2GP-PLYP-D3(BJ)": 6.12}, {"member": "WCp2H2", "ωB97M-V": 6.17, "PBE0-D3(BJ)": 6.19, "r²SCAN-D4": 6.22, "B2GP-PLYP-D3(BJ)": 6.29}], "agreement": {"margin": 0.05, "all methods": {"on_each_member's_sign": {"agree": 3, "disagree": 0}, "on_each_pair's_order": {"agree": 3, "disagree": 0}}, "PBE0-D3(BJ) against ωB97M-V": {"on_each_member's_sign": {"agree": 3, "disagree": 0}, "on_each_pair's_order": {"agree": 3, "disagree": 0}, "mean_difference": 0.0167, "mean_absolute_difference_as_percent_of_the_mean_size": 0.3, "mean_absolute_difference_in_changes_between_members_as_percent_of_their_mean_size": 2.8}, "r²SCAN-D4 against ωB97M-V": {"on_each_member's_sign": {"agree": 3, "disagree": 0}, "on_each_pair's_order": {"agree": 3, "disagree": 0}, "mean_difference": 0.0633, "mean_absolute_difference_as_percent_of_the_mean_size": 1.1, "mean_absolute_difference_in_changes_between_members_as_percent_of_their_mean_size": 5.6}, "B2GP-PLYP-D3(BJ) against ωB97M-V": {"on_each_member's_sign": {"agree": 3, "disagree": 0}, "on_each_pair's_order": {"agree": 3, "disagree": 0}, "mean_difference": 0.127, "mean_absolute_difference_as_percent_of_the_mean_size": 2.1, "mean_absolute_difference_in_changes_between_members_as_percent_of_their_mean_size": 2.8}}}, {"quantity": "the adiabatic ionisation energy, in eV", "methods_and_checks": ["Single points in PySCF, in a triple-zeta basis with diffuse functions (quadruple zeta for CCSD(T)), on ωB97X-D3(BJ) structures, with a shared spin–orbit shift and, unless the value is vertical, zero-point energy. A member may never have been made. Each ion has the lowest form that any start reached. Other isomers weren't searched for, and may lie lower. The check that follows covers only the members that are marked as within it. On 23 measured adiabatic ionisation energies of transition metals' compounds (small oxides, carbonyls, Cp compounds and three monofluorides), ωB97M-V is off by a mean of 0.22 eV (2.9%), which passes the limit of 5% that was set beforehand, as do its trends."], "members": [{"member": "WCp2", "ωB97M-V": 5.73, "PBE0-D3(BJ)": 5.76, "r²SCAN-D4": 5.82, "B2GP-PLYP-D3(BJ)": 5.86}, {"member": "WCp2H", "ωB97M-V": 5.86, "PBE0-D3(BJ)": 5.89, "r²SCAN-D4": 5.94, "B2GP-PLYP-D3(BJ)": 5.98}, {"member": "WCp2H2", "ωB97M-V": 6.03, "PBE0-D3(BJ)": 6.05, "r²SCAN-D4": 6.07, "B2GP-PLYP-D3(BJ)": 6.15}], "agreement": {"margin": 0.05, "all methods": {"on_each_member's_sign": {"agree": 3, "disagree": 0}, "on_each_pair's_order": {"agree": 3, "disagree": 0}}, "PBE0-D3(BJ) against ωB97M-V": {"on_each_member's_sign": {"agree": 3, "disagree": 0}, "on_each_pair's_order": {"agree": 3, "disagree": 0}, "mean_difference": 0.0267, "mean_absolute_difference_as_percent_of_the_mean_size": 0.5, "mean_absolute_difference_in_changes_between_members_as_percent_of_their_mean_size": 3.3}, "r²SCAN-D4 against ωB97M-V": {"on_each_member's_sign": {"agree": 3, "disagree": 0}, "on_each_pair's_order": {"agree": 3, "disagree": 0}, "mean_difference": 0.07, "mean_absolute_difference_as_percent_of_the_mean_size": 1.2, "mean_absolute_difference_in_changes_between_members_as_percent_of_their_mean_size": 16.7}, "B2GP-PLYP-D3(BJ) against ωB97M-V": {"on_each_member's_sign": {"agree": 3, "disagree": 0}, "on_each_pair's_order": {"agree": 3, "disagree": 0}, "mean_difference": 0.123, "mean_absolute_difference_as_percent_of_the_mean_size": 2.1, "mean_absolute_difference_in_changes_between_members_as_percent_of_their_mean_size": 3.3}}}, {"quantity": "the adiabatic electron affinity, in eV", "methods_and_checks": ["Single points in PySCF, in a triple-zeta basis with diffuse functions (quadruple zeta for CCSD(T)), on ωB97X-D3(BJ) structures, with a shared spin–orbit shift and, unless the value is vertical, zero-point energy. A member may never have been made. Each ion has the lowest form that any start reached. Other isomers weren't searched for, and may lie lower. The check that follows covers only the members that are marked as within it. On 36 measured adiabatic electron affinities of transition metals' compounds (mostly oxides and carbonyls, with only two halides), ωB97M-V is off by a mean of 0.20 eV (9.8%), which passes the limit of 12% that was set beforehand, as do its trends."], "members": [{"member": "WCp2", "note": "It's within the check.", "ωB97M-V": 0.35, "PBE0-D3(BJ)": 0.32, "r²SCAN-D4": 0.35, "B2GP-PLYP-D3(BJ)": 0.56}, {"member": "WCp2H", "ωB97M-V": 0.5, "PBE0-D3(BJ)": 0.54, "r²SCAN-D4": 0.58, "B2GP-PLYP-D3(BJ)": 0.76}, {"member": "WCp2H2", "note": "In ωB97M-V the anion lies above the neutral and a free electron, so it's at best metastable.", "ωB97M-V": -0.77, "PBE0-D3(BJ)": -0.77, "r²SCAN-D4": -0.63, "B2GP-PLYP-D3(BJ)": -0.82}], "agreement": {"margin": 0.05, "all methods": {"on_each_member's_sign": {"agree": 3, "disagree": 0}, "on_each_pair's_order": {"agree": 3, "disagree": 0}}, "PBE0-D3(BJ) against ωB97M-V": {"on_each_member's_sign": {"agree": 3, "disagree": 0}, "on_each_pair's_order": {"agree": 3, "disagree": 0}, "mean_difference": 0.00333, "mean_absolute_difference_as_percent_of_the_mean_size": 4.3, "mean_absolute_difference_in_changes_between_members_as_percent_of_their_mean_size": 5.5}, "r²SCAN-D4 against ωB97M-V": {"on_each_member's_sign": {"agree": 3, "disagree": 0}, "on_each_pair's_order": {"agree": 3, "disagree": 0}, "mean_difference": 0.0733, "mean_absolute_difference_as_percent_of_the_mean_size": 13.6, "mean_absolute_difference_in_changes_between_members_as_percent_of_their_mean_size": 11.0}, "B2GP-PLYP-D3(BJ) against ωB97M-V": {"on_each_member's_sign": {"agree": 3, "disagree": 0}, "on_each_pair's_order": {"agree": 3, "disagree": 0}, "mean_difference": 0.14, "mean_absolute_difference_as_percent_of_the_mean_size": 32.1, "mean_absolute_difference_in_changes_between_members_as_percent_of_their_mean_size": 24.4}}}, {"quantity": "the peak of the total cross section for ionisation by electrons, in Å²", "methods_and_checks": ["The binary-encounter-Bethe (BEB) model, on PySCF's Hartree–Fock orbitals with its threshold moved to DFT's ionisation energy, or on G₀W₀'s levels from ωB97X-D3(BJ). Both have core potentials beyond Ne. On 1 measured peak cross section of a transition metal's compound, BEB on Hartree–Fock's levels is off by 0.30 Å² (2.0%), but that is too few to judge."], "members": [{"member": "WCp2", "BEB on Hartree–Fock's levels": 28.1, "BEB on G₀W₀'s levels": 33.0}, {"member": "WCp2H", "BEB on Hartree–Fock's levels": 28.1, "BEB on G₀W₀'s levels": 32.8}, {"member": "WCp2H2", "BEB on Hartree–Fock's levels": 28.6, "BEB on G₀W₀'s levels": 32.8}], "agreement": {"BEB on G₀W₀'s levels against BEB on Hartree–Fock's levels": {"on_each_member's_sign": {"agree": 3, "disagree": 0}, "on_each_pair's_order": {"agree": 0, "disagree": 1, "too_close_to_tell": 2}, "mean_difference": 4.6, "mean_absolute_difference_as_percent_of_the_mean_size": 16.3, "mean_absolute_difference_in_changes_between_members_as_percent_of_their_mean_size": 140.0}}}, {"quantity": "the mean static electronic polarisability, in Å³", "methods_and_checks": ["ωB97M-V without its VV10 term, in PySCF, with all electrons in x2c-TZVPPall and diffuse functions. The polarisability is the electronic part alone, from the dipole in small static fields. The check that follows covers only the members that are marked as within it. On 16 measured polarisabilities (of hydrides, halides, three metallocenes and OsO4), ωB97M-V is off by a mean of 0.31 Å³ (3.6%), which passes the limit of 6% that was set beforehand, as do its trends."], "members": [{"member": "WCp2", "ωB97M-V": 20.8}, {"member": "WCp2H", "ωB97M-V": 21.0}, {"member": "WCp2H2", "ωB97M-V": 20.7}]}]}